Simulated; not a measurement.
{"formula": "Pb(VO)2(PO4)2", "space_group": "P2_1/c", "property": "electric field gradients and quadrupole couplings", "method": {"name": "r²SCAN+U (U = 1 eV on V)", "program": "dft", "known_error": "In our tests on 74 crystals, none a known magnet or with a U, 83 quadrupole couplings lay typically 10% from the measured ones, but small ones can be far off, and in four salts with nearly degenerate d orbitals Fe's Mössbauer splittings were mostly 1.6 to 3 times too large."}, "notes": ["The gradients are for atoms at rest. Vzz is the tensor's principal value of largest size. A coupling is the size of eQVzz/h, for the isotope's tabulated quadrupole moment Q (Stone, IAEA, INDC(NDS)-0833, 2021). A site's number counts its element's sites in the structure's order.", "Spin–orbit coupling is left out, which can move the gradients at and beside Pb. In our tests it moved some heavy elements' by next to nothing, and Bi's in Bi₂Se₃ by over half.", "We haven't compared a gradient at Pb with measurement, so the known error doesn't cover it.", "The gradients are those of the magnetic state, whose order, uneven filling of the orbitals or slight distortion can give a site a gradient or an asymmetry that the structure's symmetry forbids. Where it makes a site's atoms differ, the largest is given. An NQR line leaves out the hyperfine field of that order, which would split it.", "The remaining notes are on the crystal's structure and ground state.", "r²SCAN+U can choose the wrong magnetic order, or give one to a crystal that really has none.", "A U can give moments to a compound with one d electron that really has none, as it does the metal SrVO₃, and VO₂, whose ions really pair."], "caution": "Some of these results are doubtful; see the notes after them.", "values": {"sites": {"Pb": {"Vzz_1e21_V_per_m2": -9.08, "asymmetry": 0.93}, "V1": {"Vzz_1e21_V_per_m2": 10.0, "asymmetry": 0.09, "Vzz_axis": "towards a neighbouring O", "isotope": "51V", "quadrupole_coupling_size_MHz": 12.6, "highest_NQR_line_MHz": 2.7}, "V2": {"Vzz_1e21_V_per_m2": 6.23, "asymmetry": 0.25, "Vzz_axis": "towards a neighbouring O", "isotope": "51V", "quadrupole_coupling_size_MHz": 7.83, "highest_NQR_line_MHz": 1.67}, "P1": {"Vzz_1e21_V_per_m2": 1.19, "asymmetry": 0.18}, "P2": {"Vzz_1e21_V_per_m2": 0.83, "asymmetry": 0.4}, "O1": {"Vzz_1e21_V_per_m2": 8.64, "asymmetry": 0.64, "isotope": "17O", "quadrupole_coupling_size_MHz": 5.35, "highest_NQR_line_MHz": 1.5}, "O2": {"Vzz_1e21_V_per_m2": 9.58, "asymmetry": 0.47, "isotope": "17O", "quadrupole_coupling_size_MHz": 5.93, "highest_NQR_line_MHz": 1.71}, "O3": {"Vzz_1e21_V_per_m2": 0.72, "asymmetry": 0.81, "isotope": "17O", "quadrupole_coupling_size_MHz": 0.443, "highest_NQR_line_MHz": 0.121}, "O4": {"Vzz_1e21_V_per_m2": 1.55, "asymmetry": 0.49, "isotope": "17O", "quadrupole_coupling_size_MHz": 0.957, "highest_NQR_line_MHz": 0.275}, "O5": {"Vzz_1e21_V_per_m2": 8.67, "asymmetry": 0.46, "isotope": "17O", "quadrupole_coupling_size_MHz": 5.37, "highest_NQR_line_MHz": 1.55}, "O6": {"Vzz_1e21_V_per_m2": 10.1, "asymmetry": 0.2, "isotope": "17O", "quadrupole_coupling_size_MHz": 6.23, "highest_NQR_line_MHz": 1.85}, "O7": {"Vzz_1e21_V_per_m2": 8.87, "asymmetry": 0.62, "isotope": "17O", "quadrupole_coupling_size_MHz": 5.49, "highest_NQR_line_MHz": 1.55}, "O8": {"Vzz_1e21_V_per_m2": 9.33, "asymmetry": 0.65, "isotope": "17O", "quadrupole_coupling_size_MHz": 5.77, "highest_NQR_line_MHz": 1.62}, "O9": {"Vzz_1e21_V_per_m2": 8.93, "asymmetry": 0.62, "isotope": "17O", "quadrupole_coupling_size_MHz": 5.53, "highest_NQR_line_MHz": 1.56}, "O10": {"Vzz_1e21_V_per_m2": 9.67, "asymmetry": 0.3, "isotope": "17O", "quadrupole_coupling_size_MHz": 5.98, "highest_NQR_line_MHz": 1.76}}}, "structure": {"cell": {"a": 5.223, "b": 8.69, "c": 16.687, "beta": 90.9}, "sites": [["Pb", "4e", 0.0463, 0.1994, 0.1814], ["V", "4e", 0.1446, 0.6667, 0.5674], ["V", "4e", 0.4575, 0.0372, 0.3471], ["P", "4e", 0.3566, 0.2155, 0.5199], ["P", "4e", 0.3706, 0.0864, 0.8241], ["O", "4e", 0.1075, 0.1853, 0.0232], ["O", "4e", 0.1398, 0.0558, 0.8782], ["O", "4e", 0.1845, 0.6731, 0.1132], ["O", "4e", 0.2108, 0.5549, 0.8115], ["O", "4e", 0.322, 0.5128, 0.2493], ["O", "4e", 0.3372, 0.0998, 0.4521], ["O", "4e", 0.3569, 0.1379, 0.6039], ["O", "4e", 0.3741, 0.5385, 0.6358], ["O", "4e", 0.3742, 0.2433, 0.2989], ["O", "4e", 0.4048, 0.6839, 0.4865]], "relaxed_in": "r²SCAN+U (U = 1 eV on V)", "starting_structure": "a measured one from the Crystallography Open Database"}, "ground_state": {"method": "r²SCAN+U", "program": "dft", "energy_above_hull_meV_per_atom": 0, "magnetic_order": "antiferromagnetic"}, "notes_on_the_results": {"notes": ["By Löwdin's projections, V1's d orbitals hold 3.20 electrons, and dxy + dx²−y² − (dxz + dyz)/2 − dz² is +0.34, with z along the axis of Vzz; V2's d orbitals hold 3.18 electrons, and dxy + dx²−y² − (dxz + dyz)/2 − dz² is +0.35, with z along the axis of Vzz. These counts move charge from anions to cations, so they compare only between sites with like neighbours, and to about 0.03 electron. A positive imbalance makes Vzz more positive, but uneven p orbitals, which aren't counted, often outweigh it.", "Where the asymmetry is near 1, Vzz's sign and axis say little.", "The remaining notes are on the crystal's structure and ground state.", "The electrons with a U may settle in several states, and this is the lowest that a search found in this cell."]}, "run_times": {"this_property": ["r²SCAN+U single point with electric field gradients (120 atoms, 32 k-points, spin-polarised): 2.5 min on 32 vCPUs (AMD EPYC).", "r²SCAN+U single point (120 atoms, 32 k-points, spin-polarised): 3.8 min on 32 vCPUs (AMD EPYC).", "Together these used 3.3 vCPU-hours."]}}